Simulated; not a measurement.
{"formula": "Mn4Sb3Te", "space_group": "P-6m2", "property": "altermagnetism and spin splitting", "method": {"name": "r²SCAN", "program": "dft", "known_error": "Its classing of a given order agreed with a second analysis for all 137 antiferromagnets in our tests, so it is as sure as the calculated order and structure."}, "notes": ["These values belong to the calculated collinear order, which may well not be the real one, and another order would have others.", "The values leave out spin–orbit coupling.", "The remaining notes are on the crystal's structure and ground state.", "r²SCAN can give a metal moments that are too large, or that the real one lacks, and can choose the wrong order.", "r²SCAN's large moments on Mn made several metals' volumes over 5% too large in our tests."], "caution": "The crystal's structure or ground state is in some doubt; see the notes after the results.", "structure": {"cell": {"a": 4.143, "c": 12.137}, "sites": [["Mn", "2g", 0, 0, 0.1209], ["Mn", "2g", 0, 0, 0.3679], ["Sb", "1c", "1/3", "2/3", 0], ["Sb", "2i", "2/3", "1/3", 0.2359], ["Te", "1d", "1/3", "2/3", 0.5]], "relaxed_in": "r²SCAN", "starting_structure": "a calculated one, made by putting other elements into a structure from the Materials Project or the Crystallography Open Database and relaxing it with the learned potential PET-OMat"}, "values": {"is_altermagnet": false, "largest_spin_moment_within_a_sphere_μB": 4.22, "best_other_order_less_best_altermagnet_meV_per_magnetic_atom": -81}, "ground_state": {"method": "r²SCAN", "program": "dft", "energy_above_hull_meV_per_atom": 49, "magnetic_order": "antiferromagnetic", "kind_of_order_is_decided_in_this_method": false}, "notes_on_the_results": {"notes": ["In the calculated order, spins are parallel out to 3.00 Å, and opposed in all of the Mn2–Mn2 pairs at 3.21 Å and in none of the Mn1–Mn1 pairs at 4.14 Å. An element's sites are numbered as they come in the structure. The real crystal's pattern can be another.", "It isn't an altermagnet, since a translation takes one spin's atoms to the other's, which makes the two spins' bands the same at every k-point. Of the orders that were searched, the best altermagnet lies 81 meV per Mn higher. That compares the best order of each sort on the structure and k-points of the search's rougher runs, and so leaves out what each gains by relaxing.", "The remaining notes are on the crystal's structure and ground state.", "The magnetic order is undecided, since the lowest states are too close to rank with confidence."]}}